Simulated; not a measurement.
{"formula": "CuTi2S4", "space_group": "R-3m", "property": "band gap", "method": {"name": "HSE06, without phonons or spin–orbit coupling", "program": "dft", "known_error": "In our tests HSE06 and r²SCAN disagreed on which magnets are half-metals, as on Co₂MnSi and Co₂FeSi, and we have no test of one spin's gap against measurement."}, "notes": ["HSE06 exaggerates a metal's splitting of the spins, and can make a half-metal of one that really has no such gap, or no moments.", "The calculation keeps the crystal's symmetry, so it could miss a gap that needs orbitals or charges to order, or atoms to pair.", "The remaining notes are on the crystal's structure and ground state.", "A real form can lie above another if it is made at high pressure or temperature. DFT can also misrank two forms, as r²SCAN puts rutile above anatase, and hcp Co above bcc.", "Without a U, r²SCAN can turn an insulating sulfide or selenide with moments into a metal, as r²SCAN did GaV₄S₈ in our tests, though most such metals had no gap in HSE06 either.", "r²SCAN can give a metal moments that are too large, or that the real one lacks, and can choose the wrong order."], "caution": "Some of these results are doubtful; see the notes after them.", "structure": {"cell": {"a": 7.022, "c": 34.694}, "sites": [["Cu", "6c", 0, 0, 0.1465], ["Cu", "6c", 0, 0, 0.3127], ["Ti", "3a", 0, 0, 0], ["Ti", "3b", 0, 0, 0.5], ["Ti", "18h", 0.1662, 0.8338, 0.2511], ["S", "6c", 0, 0, 0.2115], ["S", "6c", 0, 0, 0.3767], ["S", "18h", 0.1593, 0.8407, 0.5422], ["S", "18h", 0.1603, 0.8397, 0.9563]], "relaxed_in": "r²SCAN", "starting_structure": "a measured one from the Crystallography Open Database"}, "values": {"band_gap_eV": 0.0, "gap_of_one_spin_eV": 0.79, "sizes_of_the_largest_moments_within_atomic_spheres_μB": {"Ti": 0.81}}, "measured": ["Measured on CuTi2S4 (spinel, Fd-3m): band gap 0 eV (metallic, no gap).", "Measured on Ti2CuS4 (Fd-3m): band gap 0 eV (a metal, no gap)."], "ground_state": {"method": "r²SCAN", "program": "dft", "energy_above_hull_meV_per_atom": 22, "band_gap_eV": 0.0, "magnetic_order": "ferromagnetic", "kind_of_order_is_decided_in_this_method": false}, "notes_on_the_results": {"notes": ["It is a half-metal in HSE06: the minority spin has a gap of 0.79 eV, with the Fermi level about 0.6 eV above the gap's lower edge.", "HSE06's state is the lower of two that were found with the d or f orbitals filled differently, by 6 meV per atom.", "In r²SCAN it isn't a half-metal.", "The remaining notes are on the crystal's structure and ground state.", "The crystal lies 22 meV per atom above another structure of this formula, a measured one (COD 4311684) in space group Fd-3m.", "The magnetic order is undecided, since the lowest states are too close to rank with confidence."]}, "run_times": {"this_property": ["HSE06 single point with band energies, 2 runs (28 atoms, 32 k-points, bands at 4 k-points, spin-polarised): 11 to 21 min each on 32 vCPUs (AMD EPYC).", "PBEsol+U single point, 5 runs (28 atoms, 4 k-points, spin-polarised): 17 s to 7.0 min each on 4 vCPUs (AMD EPYC), summing to 15 min.", "PBEsol+U search for the lowest filling of the orbitals (28 atoms, 4 k-points, spin-polarised, light settings): 8.3 min on 4 vCPUs (AMD EPYC).", "PBEsol+U single point (28 atoms, 4 k-points, spin-polarised): 15 s on 4 vCPUs (AMD EPYC).", "Together these used 19 vCPU-hours."]}}